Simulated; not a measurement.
{"formula": "K2TiSi6O15", "space_group": "Cc", "property": "refractive index and optical absorption", "method": {"name": "r²SCAN by independent particles, moved to HSE06's gap, without excitons, local fields, phonons or spin–orbit coupling", "program": "dft", "known_error": "In our tests on 54 crystals with direct gaps over 1.2 eV, it missed the refractive index measured below the gap by 3% on average, while Abbe numbers were about a quarter too high, and absorption near the edge was often only half the measured."}, "notes": ["The onsets share the error of HSE06's gap. In our tests on 35 oxides of early transition metals to which it gave over 4 eV, HSE06's gap was always wider than the measured one, mostly an edge of absorption, by 1.0 eV on average.", "Coordinates of k are in the reciprocal axes of the conventional cell.", "The remaining notes are on the crystal's structure and ground state.", "In a wide-gap oxide of Ti, V, Nb, Ta, Mo or W, the gap in r²SCAN is typically 0 to 15% below the measured edge of absorption, by our tests."], "structure": {"cell": {"a": 12.581, "b": 7.247, "c": 15.161, "beta": 106.51}, "sites": [["K", "4a", 0, 0.0631, 0], ["K", "4a", 0.0366, 0.3203, 0.3127], ["Ti", "4a", 0.2907, 0.252, 0.8847], ["Si", "4a", 0.0562, 0.2223, 0.7302], ["Si", "4a", 0.2246, 0.0424, 0.2177], ["Si", "4a", 0.2242, 0.4835, 0.5458], ["Si", "4a", 0.2672, 0.0692, 0.5283], ["Si", "4a", 0.3301, 0.4099, 0.25], ["Si", "4a", 0.4927, 0.0493, 0.0413], ["O", "4a", 0.0355, 0.3304, 0.6338], ["O", "4a", 0.0955, 0.0126, 0.7123], ["O", "4a", 0.0994, 0.431, 0.0312], ["O", "4a", 0.1455, 0.3281, 0.8103], ["O", "4a", 0.2052, 0.2683, 0.5117], ["O", "4a", 0.2245, 0.0511, 0.9372], ["O", "4a", 0.2352, 0.0348, 0.1128], ["O", "4a", 0.2336, 0.2582, 0.2506], ["O", "4a", 0.2905, 0.4089, 0.9875], ["O", "4a", 0.2924, 0.4772, 0.6539], ["O", "4a", 0.3088, 0.0934, 0.785], ["O", "4a", 0.3607, 0.4545, 0.8359], ["O", "4a", 0.402, 0.1033, 0.5552], ["O", "4a", 0.4423, 0.1763, 0.9538], ["O", "4a", 0.4397, 0.2873, 0.2542]], "relaxed_in": "r²SCAN", "starting_structure": "a measured one from the Crystallography Open Database"}, "values": {"refractive_index_at_long_wavelengths": 1.59, "electronic_permittivity": 2.54, "refractive_index_at_589_nm": 1.61, "refractive_index_at_589_nm_by_polarisation": {"at 16° from a": 1.6, "along b": 1.61, "at 33° from c": 1.62}, "birefringence_at_long_wavelengths": 0.015, "birefringence_at_589_nm": 0.016, "abbe_number": 49, "onset_of_direct_absorption_at_1_per_μm_eV": 5.51, "onset_above_band_gap_eV": 0.04, "onset_of_direct_absorption_at_10_per_μm_eV": 5.8, "direct_absorption_at_589_nm_per_μm": 0, "efficiency_of_an_ideal_solar_cell_0.5_μm_thick_by_direct_absorption_percent": 0.0}, "measured": ["Measured on K2TiSi6O15 (davanite, P-1): refractive index 1.69 (at 589 nm, greatest principal value).", "Measured on K2TiSi6O15 (davanite, P-1): refractive index 1.684 (at 589 nm, middle principal value).", "Measured on K2TiSi6O15 (davanite, P-1): refractive index 1.668 (at 589 nm, greatest principal value).", "Measured on K2TiSi6O15 (davanite, P-1): refractive index 1.623 (at 589 nm, least principal value)."], "ground_state": {"method": "r²SCAN", "program": "dft", "energy_above_hull_meV_per_atom": 0, "magnetic_order": "none"}, "notes_on_the_results": {"notes": ["Every transition is moved up by 1.39 eV, which makes the least direct gap 5.48 eV, as in HSE06. That is also its band gap.", "The transition across r²SCAN's least direct gap, at the zone-boundary point k = (0.5, 0.5, 0), is weak: its Kane energy 2|p|²/m is 0.02 eV, as a mean over polarisations. That is summed over the 2 transitions within about 0.03 eV of the lowest. No transition at that point up to 3.0 eV higher has a mean Kane energy of 1 eV.", "Some polarisation reaches 1 per μm at 5.48 eV, and at 5.57 eV all of them do, a spread of 0.09 eV. The first polarisation lies at 42° from a and the last at 36° from c, 79° apart.", "Up to 12 eV, the mean ε₂, smoothed by 0.1 eV, has peaks of 1.8 at 6.2 eV and 1.7 at 8.6 eV."]}, "run_times": {"this_property": ["HSE06 single point with band energies (48 atoms, 9 k-points, bands at 7 k-points): 96 s on 16 vCPUs (AMD EPYC).", "r²SCAN single point with independent-particle optics (48 atoms, 30 k-points, 296 bands, k·p interpolation between the k-points): 76 s on 16 vCPUs (AMD EPYC).", "r²SCAN single point with independent-particle optics (48 atoms, 30 k-points, 1 k-point for the optics, 92 empty bands): 42 s on 16 vCPUs (AMD EPYC).", "Together these used 57 vCPU-minutes."]}}